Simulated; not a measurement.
{"formula": "CaSiN2", "space_group": "Pbca", "property": "point defect", "of": {"defect": "interstitial N"}, "method": {"name": "HSE06 supercell at one k-point, with the atoms held where r²SCAN left them after a search in PBEsol, and corrected for its size", "program": "VASP 6.6.1, with our DFT code for the band gap and the permittivities, and pydefect 0.10.1 for the correction", "known_error": "This sort of defect wasn't checked systematically, but donors' levels deeper than 0.1 eV were 0.3 eV from measured ones on average, and anion vacancies' 0.5 eV."}, "notes": ["Charges from +3 to −3 were calculated, in a supercell of 128 atoms whose images lie 10.2 Å apart. There, at one mean-value k-point, away from Γ, VASP relaxed 25 defect structures with PBEsol, and then, with r²SCAN, the best at each charge that the defect held. A relaxation stops, often at its first step in the second functional, once it is predicted to gain under 4 meV more in the first or 8 meV in the second, and that gain is counted. One that runs out of steps may have up to 50 meV left. The size correction (after Kumagai and Oba) uses a static permittivity of 10.9 to 17.4 by axis.", "The search stops at a charge of +3, though the defect has more electrons to lose. So a level may be missing where the Fermi level is low.", "Each charge's spin was chosen at a k-point that splits degenerate levels, and in PBEsol unless another came close there, so a higher one may be the true one. Only its likeliest places were calculated, so a lower one may have been missed. Only the nearest neighbours are listed, so longer bonds may be left out.", "The remaining notes are on the crystal's structure and ground state.", "A real form can lie above another if it is made at high pressure or temperature. DFT can also misrank two forms, as r²SCAN puts rutile above anatase, and hcp Co above bcc.", "The gap in r²SCAN is typically 20 to 30% too narrow, by our tests."], "caution": "Some of these results are doubtful; see the notes after them.", "structure": {"cell": {"a": 5.121, "b": 10.196, "c": 14.788}, "sites": [["Ca", "8c", 0.1521, 0.2257, 0.1875], ["Ca", "8c", 0.241, 0.509, 0.5651], ["Si", "8c", 0.1837, 0.23, 0.4373], ["Si", "8c", 0.2272, 0.5163, 0.812], ["N", "8c", 0.0949, 0.5232, 0.2156], ["N", "8c", 0.1486, 0.7231, 0.0354], ["N", "8c", 0.1953, 0.5732, 0.4091], ["N", "8c", 0.2234, 0.1799, 0.8382]], "relaxed_in": "r²SCAN", "starting_structure": "a measured one from the Crystallography Open Database"}, "values": {"host_band_gap_eV": 4.75, "stable_charges": [3, 1, 0, -1, -3], "further_charges_may_be_stable": true, "transition_levels": [{"charges": "+3/+1", "above_valence_band_eV": 0.41, "below_conduction_band_eV": 4.34}, {"charges": "+1/0", "above_valence_band_eV": 0.96, "below_conduction_band_eV": 3.78}, {"charges": "0/-1", "above_valence_band_eV": 1.96, "below_conduction_band_eV": 2.79}, {"charges": "-1/-3", "above_valence_band_eV": 3.67, "below_conduction_band_eV": 1.08}]}, "ground_state": {"method": "r²SCAN", "program": "our DFT code", "energy_above_hull_meV_per_atom": 14, "magnetic_order": "none"}, "notes_on_the_results": {"notes": ["VASP then ran HSE06 on eight of the defect's structures and on the perfect cell, with the atoms held. Those are the states that were stable in r²SCAN or might become so, and the hybrid hasn't tested any other charge. The valence-band top is the perfect cell's highest level, moved by r²SCAN's step from its k-point to the true top, and the gap of 4.7 eV is HSE06's by our DFT code.", "As the Fermi level rises through the gap, the defect's charge goes from +3 to +1, then 0, then −1, then −3. (+3/+1) lies 0.41 eV above the valence-band top and 4.34 eV below the conduction-band bottom. It takes more than one electron at once (negative U), and there the charge +2 lies 0.20 eV higher. (+1/0) lies 0.96 eV above the valence-band top and 3.78 eV below the conduction-band bottom. (0/−1) lies 1.96 eV above the valence-band top and 2.79 eV below the conduction-band bottom. (−1/−3) lies 3.67 eV above the valence-band top and 1.08 eV below the conduction-band bottom. It takes more than one electron at once (negative U), and there the charge −2 lies 0.74 eV higher.", "Counting from the valence-band top, the study from r²SCAN's energies, in the same gap, has (+3/+1) at 0.45 eV; (+1/0) at 1.08 eV; (0/−1) at 1.96 eV; (−1/−3) at 3.59 eV.", "At a charge of −3, it has 2 Si at 1.80 to 1.86 Å and 3 Ca at 2.20 to 2.39 Å, and one N atom has moved 1.0 Å away from it. At a charge of −1, it has 1 N at 1.51 Å and 1 Si at 1.70 Å. At a charge of 0, with one unpaired electron and 85% of the atoms' spin on two N, it has 1 N at 1.38 Å. At a charge of +1, with two unpaired electrons and 81% of the atoms' spin on two N, it has 1 N at 1.31 Å. At a charge of +3, it has 1 N at 1.14 Å, and one Si atom has moved 1.1 Å away from it.", "At a charge of +2, HSE06 leaves a force of 2.8 eV/Å, net of any in the perfect cell, on an atom of a localised state that misses being stable by 0.20 eV, so that state might gain up to some tenths of an eV by relaxing.", "HSE06 often makes so wide a gap too narrow, by a few tenths of an eV or, in the widest, by over 2 eV, so levels may lie further from one edge or both than is given, and one just inside the true gap may be missed.", "The remaining notes are on the crystal's structure and ground state.", "The crystal lies 14 meV per atom above another structure of this formula, one from our own calculations in space group P2_12_12_1."]}, "run_times": {"this_property": ["Our DFT code, r²SCAN single point (64 atoms, 16 k-points): 15 s on 16 vCPUs (AMD EPYC).", "Our DFT code, HSE06 single point with band energies (64 atoms, 8 k-points, bands at 1 k-point): 3.4 min on 32 vCPUs (AMD EPYC).", "Our DFT code, r²SCAN single point with band energies (64 atoms, 30 k-points, bands at 4 k-points): 25 s on 16 vCPUs (AMD EPYC).", "Our DFT code, r²SCAN DFPT Γ-point phonons, permittivity and Born charges with their ground state (64 atoms, 16 k-points, further k-points of its own for the field's response): 5.7 min on 16 vCPUs (AMD EPYC).", "pydefect, finite-size charge corrections, 43 runs: 2 to 16 s each on 4 vCPUs (AMD EPYC), summing to 2.8 min.", "Its runs, timed or not, include those on the perfect crystal, and the semilocal search for the defect's structures."]}}